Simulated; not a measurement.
{"formula": "CeHgBr6", "space_group": "P-31m", "property": "spin–orbit splittings at the band edges", "method": {"name": "r²SCAN with spin–orbit coupling", "program": "dft", "known_error": "In our tests on 11 semiconductors with no atom heavier than tellurium, r²SCAN's split-off energies were typically 5% under the measured ones (in Carrier and Wei, arXiv:cond-mat/0403409), while its gaps are usually too narrow, and its spin splittings have had only one test against measurement (Sakano et al., arXiv:1205.3005)."}, "notes": ["The bands, and so the gap, were made self-consistent with spin–orbit coupling, with no atom moved.", "The crystal has an inversion, which with time reversal keeps every level twofold, so no band's spins are split.", "Coordinates of k are in the reciprocal axes of the conventional cell.", "The remaining notes are on the crystal's structure and ground state.", "r²SCAN leaves the 4f electron of trivalent Ce at the Fermi level, which can make an insulator a metal. A partly filled 4f shell has several states in r²SCAN, and a calculation can end in one that is up to 0.1 eV per atom above the lowest.", "The gap of a halide in r²SCAN+rVV10 is typically 25 to 35% too narrow, by our tests.", "With spin–orbit coupling a gap in r²SCAN+rVV10 is usually too narrow, so it needn't be nearer the real one than the gap without."], "caution": "The crystal's structure or ground state is in some doubt; see the notes after the results.", "structure": {"cell": {"a": 6.7, "c": 6.891}, "sites": [["Ce", "1a", 0, 0, 0], ["Hg", "1b", 0, 0, 0.5], ["Br", "6k", 0.3314, 0, 0.2469]], "relaxed_in": "r²SCAN+rVV10", "starting_structure": "a calculated one from the Alexandria database"}, "values": {"r²SCAN_gap_without_the_coupling_eV": 1.22, "r²SCAN_gap_with_the_coupling_eV": 1.07, "valence_top_at": "near k = (0.67, −0.33, 0.04)", "conduction_bottom_at": "Γ", "valence_spin_splitting_meV": 0, "valence_spin_splitting_coefficient_α_eV_Å": 0, "conduction_spin_splitting_meV": 0, "conduction_spin_splitting_coefficient_α_eV_Å": 0}, "ground_state": {"method": "r²SCAN+rVV10", "program": "dft", "energy_above_hull_meV_per_atom": 57, "magnetic_order": "none"}, "notes_on_the_results": {"notes": ["Without the coupling, neither edge is a threefold level that lies clear of the other bands, so no split-off energy is given.", "The remaining notes are on the crystal's structure and ground state.", "The crystal's relaxation began in space group C2/m with 8 atoms in the primitive cell, and ended within 0.03 Å of the higher symmetry of space group P-31m.", "Its Ce comes out tetravalent, with no moment, which is doubtful in a compound without N, O, F or Cl: in our tests Ce was trivalent in all 30 such compounds that had a gap and a measured structure, though most of their formulas ask for that. So the real crystal, if it exists, may have moments on Ce, and then a narrower gap or none, whatever the method's usual error."]}, "run_times": {"this_property": ["r²SCAN single point, 2 runs (8 atoms): 11 s (36 k-points) and 19 s (144 k-points) on 4 vCPUs (Intel Xeon).", "r²SCAN single point with band energies, 2 runs (8 atoms, 36 k-points): 18 s (bands at 80 k-points) and 21 s (bands at 51 k-points) on 4 vCPUs (Intel Xeon).", "r²SCAN+SOC single point with band energies (8 atoms, 36 k-points, with a search for the band edges over many further k-points): 8 s on 16 vCPUs (Intel Xeon).", "Together these used 6.7 vCPU-minutes."]}}